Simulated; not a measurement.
{"formula": "Fe3O4F2", "space_group": "C2/m", "property": "refractive index and optical absorption", "method": {"name": "r²SCAN+U by independent particles, moved to HSE06's gap, without excitons, local fields, phonons or spin–orbit coupling", "program": "dft", "known_error": "We have no test on magnets, and in our tests on 54 other crystals with direct gaps over 1.2 eV, it missed the refractive index measured below the gap by 3% on average."}, "notes": ["HSE06 can hold up moments and open a false gap in a compound that is really a metal, as many with one d electron or a mixed valence are.", "The onsets share the error of HSE06's gap. In our tests on 44 magnetic insulators of 3d metals, HSE06 missed the measured gap, mostly an edge of absorption, by 0.7 eV on average, and was usually too wide.", "Coordinates of k are in the reciprocal axes of the conventional cell.", "The remaining notes are on the crystal's structure and ground state.", "In our tests on oxides, the gap in r²SCAN with a U missed measured ones by 0.5 eV on average, and was about as often too wide as too narrow.", "r²SCAN+U can choose the wrong magnetic order, or give one to a crystal that really has none."], "caution": "Some of these results are doubtful; see the notes after them.", "values": {"refractive_index_at_long_wavelengths": 2.72, "electronic_permittivity": 7.38, "refractive_index_at_589_nm": 2.52, "refractive_index_at_589_nm_by_polarisation": {"perpendicular to the bc plane": 2.25, "along c": 2.56, "along b": 2.93}, "birefringence_at_long_wavelengths": 0.938, "birefringence_at_589_nm": 0.682, "abbe_number": null, "onset_of_direct_absorption_at_1_per_μm_eV": 1.54, "onset_above_band_gap_eV": 0.27, "onset_of_direct_absorption_at_10_per_μm_eV": 1.57, "direct_absorption_at_589_nm_per_μm": 21, "efficiency_of_an_ideal_solar_cell_0.5_μm_thick_by_direct_absorption_percent": 24.7}, "structure": {"cell": {"a": 9.168, "b": 6.27, "c": 7.379, "beta": 115.63}, "sites": [["Fe", "2a", 0, 0, 0], ["Fe", "2c", 0, 0, 0.5], ["Fe", "4i", 0.3179, 0, 0.3403], ["Fe", "4i", 0.3336, 0, 0.8297], ["O", "4g", 0, 0.2954, 0], ["O", "4i", 0.0952, 0, 0.2782], ["O", "8j", 0.1627, 0.1946, 0.6551], ["F", "4i", 0.2397, 0, 0.0355], ["F", "4i", 0.4421, 0, 0.6383]], "relaxed_in": "r²SCAN+U (U = 2.5 eV on Fe)", "starting_structure": "a calculated one from the Materials Project"}, "ground_state": {"method": "r²SCAN+U", "program": "dft", "energy_above_hull_meV_per_atom": 97, "magnetic_order": "ferrimagnetic"}, "notes_on_the_results": {"notes": ["Every transition is moved up by 0.91 eV, which makes the least direct gap 1.54 eV, as in HSE06. The band gap in HSE06 is 1.27 eV, and without phonons nothing is absorbed between the two.", "The transition across r²SCAN+U's least direct gap, at a point near k = (0, 0.6, 0.5), is weak: its Kane energy 2|p|²/m is 0.60 eV, as a mean over polarisations. The first transition at that point whose mean Kane energy is 1 eV or more lies 2.79 eV higher. But absorption is strong just above that gap, so the transition across the least direct gap doesn't describe the edge.", "Some polarisation reaches 1 per μm at 1.54 eV, and at 1.96 eV all of them do, a spread of 0.42 eV. The first polarisation lies at 50° from a and the last at 18° from c, 83° apart.", "Up to 9 eV, the mean ε₂, smoothed by 0.1 eV, has peaks of 9.5 at 1.7 eV, 6.5 at 4.0 eV, 6.6 at 4.7 eV and 3.3 at 7.0 eV.", "Light of 589 nm lies above the direct gap, so the index there is the real part of a complex one, which we haven't tested and which can change fast with the wavelength. The mean index doesn't rise from 656 nm to 486, where it is 2.29 and 2.17, so it has no Abbe number.", "Sunlight (AM1.5G) offers 36.7 mA/cm² above the band gap of 1.27 eV, of which a film 500 nm thick on a mirror, with no reflection at its front, absorbs 27.8 by direct transitions. With only the radiative loss of a perfect absorber with that gap, a film's efficiency would be 24.7%. That is as uncertain as the absorption near the edge.", "The shift exceeds the gap that it corrects, so the strength of the absorption near the edge is uncertain. Where that absorption is strong, the index is uncertain too, even at long wavelengths. In a magnet one shift for all transitions is crude, and those within an ion's own shell, which colour many such crystals, are missing.", "The remaining notes are on the crystal's structure and ground state.", "Another structure of this formula, one from the Materials Project in space group Pnnm, lies 20 meV per atom below the crystal."]}, "run_times": {"this_property": ["HSE06 single point with band energies (18 atoms, 45 k-points, bands at 9 k-points, spin-polarised): 34 s on 16 vCPUs (AMD EPYC).", "r²SCAN+U single point with independent-particle optics (18 atoms, 192 k-points, 96-point k-mesh for the optics, 162 bands, k·p interpolation between the k-points, spin-polarised): 72 s on 16 vCPUs (AMD EPYC).", "r²SCAN+U single point with independent-particle optics (18 atoms, 192 k-points, 1 k-point for the optics, 53 empty bands, spin-polarised): 52 s on 16 vCPUs (AMD EPYC).", "Together these used 42 vCPU-minutes."]}}